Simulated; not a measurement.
{"formula": "NaNb3Te4O16", "space_group": "P2_1/m", "property": "spin–orbit splittings at the band edges", "method": {"name": "r²SCAN with spin–orbit coupling", "program": "dft", "known_error": "In our tests on 11 semiconductors with no atom heavier than tellurium, r²SCAN's split-off energies were typically 5% under the measured ones (in Carrier and Wei, arXiv:cond-mat/0403409), while its gaps are usually too narrow, and its spin splittings have had only one test against measurement (Sakano et al., arXiv:1205.3005)."}, "notes": ["The bands, and so the gap, were made self-consistent with spin–orbit coupling, with no atom moved.", "The crystal has an inversion, which with time reversal keeps every level twofold, so no band's spins are split.", "Coordinates of k are in the reciprocal axes of the conventional cell.", "The remaining notes are on the crystal's structure and ground state.", "The gap in r²SCAN is typically 20 to 30% too narrow, by our tests."], "structure": {"cell": {"a": 6.635, "b": 7.46, "c": 14.161, "beta": 102.9}, "sites": [["Na", "2a", 0, 0, 0], ["Nb", "2d", 0.5, 0, 0.5], ["Nb", "4f", 0.424, 0.0003, 0.2253], ["Te", "2e", 0.014, 0.25, 0.5025], ["Te", "2e", 0.0706, 0.25, 0.7883], ["Te", "2e", 0.5578, 0.25, 0.0011], ["Te", "2e", 0.9078, 0.25, 0.2253], ["O", "2e", 0.1932, 0.25, 0.9183], ["O", "2e", 0.357, 0.25, 0.1883], ["O", "2e", 0.4901, 0.25, 0.7607], ["O", "2e", 0.5787, 0.25, 0.5201], ["O", "2e", 0.8534, 0.25, 0.0793], ["O", "2e", 0.8761, 0.25, 0.3758], ["O", "4f", 0.1221, 0.5616, 0.2028], ["O", "4f", 0.2025, 0.0601, 0.4928], ["O", "4f", 0.2804, 0.5549, 0.7824], ["O", "4f", 0.3752, 0.5589, 0.0731], ["O", "4f", 0.4533, 0.0338, 0.3574]], "relaxed_in": "r²SCAN", "starting_structure": "a measured one from the Crystallography Open Database"}, "values": {"r²SCAN_gap_without_the_coupling_eV": 2.44, "r²SCAN_gap_with_the_coupling_eV": 2.43, "valence_top_at": "Γ", "conduction_bottom_at": "near k = (0.51, 0, −0.38)", "valence_spin_splitting_meV": 0, "valence_spin_splitting_coefficient_α_eV_Å": 0, "conduction_spin_splitting_meV": 0, "conduction_spin_splitting_coefficient_α_eV_Å": 0}, "ground_state": {"method": "r²SCAN", "program": "dft", "energy_above_hull_meV_per_atom": 0, "magnetic_order": "none"}, "notes_on_the_results": {"notes": ["Without the coupling, neither edge is a threefold level that lies clear of the other bands, so no split-off energy is given."]}, "run_times": {"this_property": ["r²SCAN+SOC single point with band energies (48 atoms, 16 k-points, with a search for the band edges over many further k-points): 2.2 min on 16 vCPUs (AMD EPYC)."]}}